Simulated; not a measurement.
{"formula": "Ti2PdAl3", "space_group": "P6_3/mmc", "property": "optical response and colour of a metal", "method": {"name": "r²SCAN", "program": "dft", "known_error": "In our tests on 21 metals, its reflectance near 633 nm missed the measured one by 4 percentage points in the median, but by 19 to 28 in copper, TiN and AuAl₂, and in an earlier test by 38 in VN."}, "notes": ["The spectrum is that of independent particles, without local fields or spin–orbit coupling. The free electrons' damping isn't calculated, but taken as 0.1 eV. The transitions between bands are smeared by 0.1 eV, and their lifetimes, which would smooth peaks and dips, are left out.", "A reflectance is a flat surface's at normal incidence, and the colour is that of its mirror reflection in daylight. They and ε are means over polarisations. The film is free-standing and has that mean ε, and the sunlight is AM1.5G. The sphere is far smaller than the wavelength, and a value for a range is a mean over photon energy.", "These are the figures of the magnetic order that is given, and can change much with that order. The plasma energy and colour can be far off if the moments are false.", "The lowest plasmon is taken as the first energy at which ε₁ rises through zero with an ε₂ under 2, or under 5 if that zero is sharp. The strongest peak of energy loss can lie far higher. Over 8 eV ε₁ often grazes zero, so the plasmon can be many eV wide, and another zero could have counted. Its energy hasn't been tested against measurement.", "The remaining notes are on the crystal's structure and ground state.", "r²SCAN can give a metal moments that are too large, or that the real one lacks, and can choose the wrong order."], "structure": {"cell": {"a": 5.205, "c": 8.049}, "sites": [["Ti", "4f", "1/3", "2/3", 0.0685], ["Pd", "2a", 0, 0, 0], ["Al", "6h", 0.8295, 0.659, 0.25]], "relaxed_in": "r²SCAN", "starting_structure": "a calculated one from the Alexandria database"}, "values": {"unscreened_plasma_energy_of_free_electrons_eV": 2.58, "least_unscreened_plasma_energy_over_polarisations_eV": 2.28, "polarisation_of_plasmon_and_onset": "along c", "lowest_plasmon_eV": 17.64, "interband_onset_eV": null, "reflectance_percent": {"450 nm": 43, "550 nm": 54, "633 nm": 57, "650 nm": 56}, "permittivity_at_633_nm": {"ε1": -0.91, "ε2": 23}, "interband_ε2": {"0.5 eV": 64, "0.75 eV": 53, "1 eV": 34, "1.25 eV": 27, "1.5 eV": 26, "2 eV": 22, "3 eV": 11, "5 eV": 13}, "plasmonic_quality_−ε1/ε2_at_633_nm": 0.04, "colour_CIELAB": {"L*": 79, "a*": -2, "b*": 9, "C*": 9}, "sunlight_absorbed_by_an_opaque_piece_percent": 44, "daylight_through_a_10_nm_film_percent": 24, "width_of_hyperbolic_range_eV": 0.0, "absorption_of_a_small_sphere_in_water_um2_per_um3": {"400 to 700 nm": 17, "700 to 1350 nm": 5.1}, "mean_interband_ε2_from_800_to_2500_nm": 39}, "ground_state": {"method": "r²SCAN", "program": "dft", "energy_above_hull_meV_per_atom": 0, "magnetic_order": "ferromagnetic"}, "notes_on_the_results": {"notes": ["The free electrons' plasma energy is 2.58 eV (2.3 across c and 3.1 along c). The plasmon is given for light polarised along c, where the crystal conducts best. That polarisation's ε₁ first rises through zero at 0.44 eV, but with an ε₂ of 75 that is too damped to count as a plasmon. The lowest zero that is sharp, or has little loss, is the plasmon at 17.64 eV.", "Up to 8 eV, the mean ε₂ of the transitions between bands has a local peak of 14 at 4.8 eV. For light polarised along c, the ε₂ of the transitions between bands is already over 1 at 0.3 eV, the lowest energy that is looked at, so no onset is given. A clear window, in which it stays under 1 just above the plasmon, is looked for only where the plasmon lies under 5 eV.", "The absorption of a small sphere of it in water has no strong, clear peak between 0.5 and 5 eV, but rises to 39 μm² per μm³ by 5 eV. The sphere's plasmon needs ε₁ near −3.5 and a small ε₂.", "From 1.37 eV to 1.70 eV, ε₁ is negative for one polarisation and positive for another, and that is the widest of several such stretches. But to count as hyperbolic it has to be larger in size than ε₂ in both, and no such range is 0.05 eV wide. Within that stretch it comes nearest at 1.56 eV, where ε is 3.4 + 24i across c and −2.4 + 25i along c."]}, "run_times": {"this_property": ["r²SCAN single point with independent-particle optics (12 atoms, 864 k-points, 142 bands, k·p interpolation between the k-points, spin-polarised): 69 s on 16 vCPUs (AMD EPYC)."]}}